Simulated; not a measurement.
{"formula": "CuRhSnS4", "space_group": "Imma", "property": "phonon spectrum", "method": {"name": "harmonic phonons by finite displacements in r²SCAN", "program": "The DFT code for the forces and phonopy 4.13 for the interpolation, with our own scripts for the force constants and sums", "known_error": "In our tests of r²SCAN on insulators without moments, the highest optical frequency at Γ, without any longitudinal shift, was typically 1.3% from the measured one (91 crystals) and the entropy at 298 K 1.2% (62), with nine in ten within about 6 and 4%, but one soft polar mode was 30% too low."}, "notes": ["The force constants are from frozen waves at 5 distinct wavevectors, on a superlattice that is at least 14 Å across.", "The LO–TO splitting is from Born charges and ε∞ found by perturbation theory with r²SCAN.", "The sums over the modes are given whether or not the crystal survives to each temperature, and leave out anharmonicity and thermal expansion.", "An instability between the calculated wavevectors could be missed, as could a weak one to a uniform strain.", "The Debye temperature is that of a Debye spectrum with the same mean frequency, and can lie far from the usual one, which rests on the sound waves.", "The dispersion's lines are in the reciprocal axes of the conventional cell, and run from Γ up to the wave that doubles the primitive cell. A point with * is interpolated, which is least sure for the lowest branches, and can make a real mode imaginary. At ζ = 0 the longitudinal modes have their shift for that direction.", "Wavevectors q are in the reciprocal axes of the conventional cell.", "The values leave out spin–orbit coupling.", "The remaining notes are on the crystal's structure and ground state.", "r²SCAN puts Cu's and Ag's filled d levels too high, so such a compound's gap is typically 0.6 to 1.1 eV too narrow, and can close."], "values": {"has_imaginary_modes": false, "highest_frequency_cm-1": 386, "optical_frequencies_at_gamma_cm-1": [80, 87, 92, 98, 107, 108, 113, 115, 119, 147, 168, 169, 185, 186, 232, 239, 265, 267, 268, 272, 276, 283, 286, 291, 292, 294, 294, 294, 304, 312, 319, 333, 333, 338, 341, 352, 352, 376, 386], "frequencies_at_zone_boundary_cm-1": {"q = (1/2, 0, 1/2)": [57, 64, 79, 85, 92, 93, 106, 107, 108, 118, 133, 146, 150, 155, 162, 165, 178, 204, 248, 248, 263, 270, 276, 277, 288, 289, 294, 296, 300, 308, 309, 313, 321, 326, 328, 328, 332, 337, 349, 357, 364, 377], "q = (0, 1/2, 1/2)": [61, 65, 77, 80, 99, 103, 103, 105, 111, 123, 128, 136, 144, 154, 174, 176, 179, 226, 266, 268, 271, 272, 275, 279, 288, 289, 293, 298, 301, 301, 303, 305, 309, 311, 319, 323, 327, 330, 340, 363, 373, 377], "q = (0, 0, 1)": [64, 77, 83, 88, 96, 102, 108, 111, 115, 127, 130, 141, 145, 151, 172, 175, 179, 221, 253, 254, 269, 275, 279, 284, 287, 288, 293, 296, 299, 304, 307, 308, 311, 319, 322, 328, 330, 336, 336, 353, 367, 368], "q = (1/2, 1/2, 0)": [77, 77, 84, 84, 103, 103, 104, 104, 130, 130, 135, 135, 150, 150, 158, 158, 189, 189, 264, 264, 271, 271, 279, 279, 287, 287, 293, 293, 298, 298, 310, 310, 318, 318, 323, 323, 338, 338, 355, 355, 364, 364]}, "dispersion_cm-1": {"(ζ, 0, 0)": {"ζ = 0": [0, 0, 0, 80, 87, 92, 98, 107, 108, 114, 115, 120, 147, 168, 169, 186, 188, 232, 239, 265, 267, 268, 272, 276, 283, 286, 291, 292, 294, 294, 294, 304, 315, 319, 333, 333, 338, 349, 352, 352, 376, 386], "ζ = 1/2*": [55, 72, 80, 89, 93, 93, 103, 108, 112, 120, 123, 147, 150, 152, 159, 164, 183, 206, 243, 253, 264, 272, 282, 283, 284, 286, 289, 293, 295, 307, 312, 316, 319, 321, 325, 336, 336, 340, 343, 356, 369, 371], "ζ = 1": [64, 77, 83, 88, 96, 102, 108, 111, 115, 127, 130, 141, 145, 151, 172, 175, 179, 221, 253, 254, 269, 275, 279, 284, 287, 288, 293, 296, 299, 304, 307, 308, 311, 319, 322, 328, 330, 336, 336, 353, 367, 368]}, "(0, ζ, 0)": {"ζ = 0": [0, 0, 0, 80, 90, 94, 98, 107, 108, 113, 115, 119, 147, 169, 176, 185, 186, 232, 239, 265, 268, 272, 275, 276, 283, 286, 291, 292, 294, 294, 303, 304, 312, 319, 333, 333, 338, 341, 352, 354, 376, 386], "ζ = 1/2*": [58, 66, 76, 93, 100, 105, 108, 109, 111, 121, 123, 126, 131, 172, 173, 175, 177, 226, 263, 269, 274, 275, 276, 281, 289, 289, 292, 296, 298, 302, 303, 304, 305, 308, 320, 326, 327, 328, 350, 357, 373, 376], "ζ = 1": [64, 77, 83, 88, 96, 102, 108, 111, 115, 127, 130, 141, 145, 151, 172, 175, 179, 221, 253, 254, 269, 275, 279, 284, 287, 288, 293, 296, 299, 304, 307, 308, 311, 319, 322, 328, 330, 336, 336, 353, 367, 368]}, "(0, 0, ζ)": {"ζ = 0": [0, 0, 0, 80, 87, 92, 98, 107, 108, 113, 115, 119, 151, 168, 169, 185, 191, 232, 246, 265, 267, 268, 272, 276, 283, 286, 291, 292, 294, 294, 295, 305, 312, 319, 333, 333, 338, 341, 352, 354, 376, 386], "ζ = 1/2*": [47, 52, 82, 85, 85, 94, 103, 107, 111, 112, 115, 129, 148, 160, 171, 181, 189, 233, 242, 257, 269, 273, 275, 281, 282, 285, 292, 295, 299, 300, 306, 310, 312, 312, 328, 329, 331, 338, 349, 350, 372, 381], "ζ = 1": [64, 77, 83, 88, 96, 102, 108, 111, 115, 127, 130, 141, 145, 151, 172, 175, 179, 221, 253, 254, 269, 275, 279, 284, 287, 288, 293, 296, 299, 304, 307, 308, 311, 319, 322, 328, 330, 336, 336, 353, 367, 368]}}, "density_of_states": {"bin_width_cm-1": 20, "percent_of_modes": [0, 0, 1, 4, 7, 10, 5, 5, 5, 3, 1, 1, 2, 10, 13, 11, 10, 5, 5, 0]}, "mean_frequency_cm-1": 229, "mean_frequency_by_element_cm-1": {"Cu": 115, "Rh": 197, "Sn": 146, "S": 286}, "debye_temperature_of_the_mean_frequency_K": 439, "widest_gap_cm-1": 0, "zero_point_energy_meV_per_atom": 42.6, "vibrational_free_energy_meV_per_atom": {"50 K": 42, "100 K": 40, "200 K": 26, "298 K": 3, "600 K": -110, "1000 K": -318}, "vibrational_entropy_J_per_K_mol_atoms": {"50 K": 2.1, "100 K": 7.6, "200 K": 18.6, "298 K": 27.0, "600 K": 43.4, "1000 K": 55.9}, "isochoric_heat_capacity_J_per_K_mol_atoms": {"50 K": 4.7, "100 K": 11.7, "200 K": 19.6, "298 K": 22.2, "600 K": 24.2, "1000 K": 24.7}, "isochoric_specific_heat_at_298_K_J_per_g_K": 0.376, "mean_on_site_force_constant_N_per_m": {"Cu": 56, "Rh": 272, "Sn": 195, "S": 164}, "rms_displacement_along_one_axis_at_298_K_Å": {"Cu": 0.107, "Rh": 0.063, "Sn": 0.079, "S": 0.076}, "rms_displacement_along_one_axis_at_0_K_Å": {"Cu": 0.05, "Rh": 0.032, "Sn": 0.036, "S": 0.046}, "rms_displacement_by_axis_at_298_K_Å": {"Cu": {"a": 0.1, "b": 0.114, "c": 0.105}, "Rh": {"a": 0.062, "b": 0.065, "c": 0.062}, "Sn": {"a": 0.085, "b": 0.075, "c": 0.076}, "S": {"a": 0.074, "b": 0.078, "c": 0.075}}}, "structure": {"cell": {"a": 7.175, "b": 7.209, "c": 10.108}, "sites": [["Cu", "4e", 0, 0.25, 0.6304], ["Rh", "4c", 0.25, 0.25, 0.25], ["Sn", "4a", 0, 0, 0], ["S", "8h", 0, 0.0265, 0.2498], ["S", "8i", 0.2487, 0.25, 0.4864]], "relaxed_in": "r²SCAN", "starting_structure": "a calculated one from the Alexandria database"}, "ground_state": {"method": "r²SCAN", "program": "dft", "energy_above_hull_meV_per_atom": 0, "magnetic_order": "none"}, "notes_on_the_results": {"notes": ["The optical frequencies at Γ are without the shift of the longitudinal modes, which takes none above the highest.", "The zone's boundary is listed only where a wave doubles the cell. The softest mode there has 62% of its kinetic energy on Sn, 22% on S and 11% on Cu, and moves the atoms mostly along b. Sn moves furthest.", "The spectrum has no gap wider than 6 cm⁻¹."]}, "run_times": {"this_property": ["r²SCAN single point (14 atoms, 6×6×6 k-mesh): 33 s on 4 vCPUs (AMD EPYC).", "r²SCAN single point, 64 runs: from 21 s (14 atoms, 6×6×6 k-mesh) to 59 s (28 atoms, 108 k-points) on 16 vCPUs (AMD EPYC), summing to 44 min.", "r²SCAN DFPT permittivity and Born charges with their ground state (14 atoms, 108 k-points, further k-points of its own for the field's response): 49 s on 16 vCPUs (AMD EPYC).", "phonopy, phonon spectrum and thermal properties from given force constants (14 atoms): 14 s on 4 vCPUs (Intel Xeon).", "phonopy, phonon density of states from given force constants (14 atoms): 7 s on 4 vCPUs (Intel Xeon).", "phonopy, phonon dispersion from given force constants (14 atoms): 1 s on 4 vCPUs (Intel Xeon).", "Together these used 12 vCPU-hours."]}}